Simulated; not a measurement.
{"formula": "Rb2SnCl4F2", "space_group": "C2/m", "property": "effective masses", "method": {"name": "r²SCAN+rVV10 without spin–orbit coupling or phonons, as the bare bands' conductivity masses, averaged over each edge's carriers at 300 K", "program": "The DFT code and BoltzTraP2 26.3.1", "known_error": "In our tests against HSE06 with spin–orbit coupling, r²SCAN's mean masses were 8% off for the electrons of 12 semiconductors and 13% off for the holes of nine, which were mostly too light."}, "notes": ["A carrier's mass is the harmonic mean over directions.", "The distance to the next band is the least at one k-point, among the states within 0.1 eV of the edge.", "The remaining notes are on the crystal's structure and ground state.", "The gap of a halide in r²SCAN+rVV10 is typically 25 to 35% too narrow, by our tests."], "values": {"electron_mass_mₑ": 0.9, "electron_masses_by_direction_mₑ": {"along b": 0.52, "at 13° from a": 1.1, "at 13° from the normal to the ab plane": 2.0}, "electron_density_of_states_mass_mₑ": 0.96, "effective_density_of_conduction_states_at_300_K_per_cm3": 2.4e+19, "conduction_bottom_at": "Γ", "distance_to_the_next_conduction_band_eV": 3.11, "hole_mass_mₑ": 2.0, "hole_masses_by_direction_mₑ": {"along b": 0.75, "at 3° from a": 8.4, "at 3° from the normal to the ab plane": 30}, "hole_density_of_states_mass_mₑ": 5.0, "effective_density_of_valence_states_at_300_K_per_cm3": 2.8e+20, "valence_top_at": "Γ", "distance_to_the_next_valence_band_eV": 0.04}, "structure": {"cell": {"a": 11.274, "b": 7.011, "c": 5.647, "beta": 101.52}, "sites": [["Rb", "4i", 0.3305, 0, 0.6745], ["Sn", "2a", 0, 0, 0], ["Cl", "8j", 0.0967, 0.2485, 0.8032], ["F", "4i", 0.1419, 0, 0.2708]], "relaxed_in": "r²SCAN+rVV10", "starting_structure": "a calculated one from the Alexandria database"}, "ground_state": {"method": "r²SCAN+rVV10", "program": "dft", "energy_above_hull_meV_per_atom": 34, "magnetic_order": "none"}, "run_times": {"this_property": ["r²SCAN+rVV10 single point with band energies, 5 runs (9 atoms, 48 k-points): from 4 s (bands at 78 k-points) to 27 s (bands at 320 k-points) on 16 vCPUs, summing to 63 s.", "BoltzTraP2, band interpolation and Boltzmann transport (9 atoms, 5 bands, 590 irreducible k-points): 8 s on 4 vCPUs (AMD EPYC).", "Together these used 17 vCPU-minutes."]}}